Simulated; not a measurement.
{"formula": "HfNb3O6", "space_group": "R-3", "property": "point defect", "of": {"defect": "F on O's site", "site": ["O", "18f", 0.0818, 0.5044, 0.8305]}, "method": {"name": "HSE06 supercell at one k-point, with the atoms held where r²SCAN left them after a search in PBEsol, and corrected for its size", "program": "VASP 6.6.1, with our DFT code for the band gap and the permittivities, and pydefect 0.10.1 for the correction", "known_error": "Twenty donors' levels were 0.13 eV from measured ones on average, but the eight deeper than 0.1 eV were 0.3 off and the worst 1.2."}, "notes": ["Only the nearest neighbours are listed, so longer bonds may be left out.", "The remaining notes are on the crystal's structure and ground state.", "The gap in r²SCAN is typically 20 to 30% too narrow, by our tests."], "caution": "Some of these results are doubtful; see the notes after them.", "values": {"host_band_gap_eV": 2.0, "stable_charges": null, "transition_levels": [{"charges": "+1/-1", "above_valence_band_eV": null, "below_conduction_band_eV": null}]}, "structure": {"cell": {"a": 8.152, "c": 14.552}, "sites": [["Hf", "6c", 0, 0, 0.2246], ["Nb", "18f", 0.0212, 0.21, 0.4226], ["O", "18f", 0.0222, 0.204, 0.6726], ["O", "18f", 0.0818, 0.5044, 0.8305]], "relaxed_in": "r²SCAN", "starting_structure": "a guess, made by putting other elements into another crystal's structure, and relaxing or resizing it with learned potentials"}, "ground_state": {"method": "r²SCAN", "program": "our DFT code", "energy_above_hull_meV_per_atom": 0, "magnetic_order": "none"}, "notes_on_the_results": {"notes": ["Charges from +1 to −1 were calculated, in a supercell of 80 atoms whose images lie 10.6 Å apart. There, at one k-point, VASP relaxed nine defect structures with PBEsol, and then, with r²SCAN, the best at each charge that the defect held. A relaxation stops, often at its first step in the second functional, once it is predicted to gain under 4 meV more in the first or 8 meV in the second, and that gain is counted. One that runs out of steps may have up to 50 meV left. The size correction (after Kumagai and Oba) uses a static permittivity of 12.9 to 13.1 by axis. Of two sites it is on the one that is lowest at a charge of +1, by 0.04 eV in PBEsol. Its other charges were started only there, and on another site its levels may differ.", "VASP then ran HSE06 on two of the defect's structures and on the perfect cell, with the atoms held. Those are the states that were stable in r²SCAN or might become so, and the hybrid hasn't tested any other charge. The valence-band top is the perfect cell's highest level, moved by r²SCAN's step from its k-point to the true top, and the gap of 2.0 eV is HSE06's by our DFT code. These values leave out spin–orbit coupling, which hardly changes the ground state's gap.", "The study in r²SCAN has these doubts. At a charge of −1, but for the move of the conduction-band bottom to HSE06's, electrons are bound hardly more deeply than in the perfect crystal, if at all, and may lie on the host. So that charge isn't counted. Whether a charge more negative than 0 is stable isn't known, since that turns on an energy that this method can't give. The hybrid ran only on its structures, so a level beside a charge of −1 isn't settled here either.", "As the Fermi level rises through the gap, the defect's charge seems to go from +1 to −1. (+1/−1) isn't settled: at a charge of 0, its electron might trap itself in so polar a crystal, and no distortion that would trap it was calculated. Whatever that state's energy, the charges +1 and −1 cross 1.60 eV above the valence-band top and 0.40 eV below the conduction-band bottom, so the donor level is at least that deep. The charge of −1 may not be stable at all, since the state at a charge of 0 may lie lower.", "Counting from the valence-band top, the study from r²SCAN's energies, in the same gap, has (+1/−1) unsettled at 1.42 eV. Not all of that study's levels are settled.", "At a charge of +1, it has 1 Hf at 2.11 Å and 2 Nb at 2.18 to 2.26 Å, where O had 1 Hf at 2.01 Å and 2 Nb at 2.04 to 2.10 Å. At a charge of −1, it has 1 Hf at 2.07 Å and 2 Nb at 2.19 to 2.30 Å, where O had 1 Hf at 2.01 Å and 2 Nb at 2.04 to 2.10 Å."]}, "run_times": {"this_property": ["Our DFT code, r²SCAN single point (20 atoms, 50 k-points): 10 s on 4 vCPUs (Intel Xeon).", "Our DFT code, HSE06 single point with band energies (20 atoms, 4×4×4 k-mesh, bands at 1 k-point): 80 s on 16 vCPUs (Intel Xeon).", "Our DFT code, r²SCAN single point with band energies (20 atoms, 81 k-points, bands at 4 k-points): 19 s on 4 vCPUs (Intel Xeon).", "Our DFT code, r²SCAN DFPT Γ-point phonons, permittivity and Born charges with their ground state (20 atoms, 80 k-points, 6×6×6 k-mesh for the field's response in a reduced basis): 13 min on 16 vCPUs (Intel Xeon).", "pydefect, finite-size charge corrections, 11 runs: 2 to 4 s each on 4 vCPUs (Intel Xeon), summing to 24 s.", "Its runs, timed or not, include those on the perfect crystal, and the semilocal search for the defect's structures."]}}